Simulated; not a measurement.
{"title": "Selective deposition: binding and first reactions of PhPO₃H₂ [phenylphosphonic acid] on bare TiN(100)", "notation": "A star marks what is bound to the surface.", "series": [{"series": "Selective deposition: PhPO₃H₂ [phenylphosphonic acid] on each surface", "what_changes": "the surface"}, {"series": "Selective deposition: each inhibitor on bare TiN(100)", "what_changes": "the inhibitor"}], "method": {"slab": "The slab was cut from the bulk crystal, with 4 atomic layers. The lowest 2 are held at the bulk's places. For this record DFT relaxed all but the 52 held atoms of the slab's 104 (Ti₅₂N₅₂), in a periodic cell of 10.77 by 10.77 Å at 90° (1.16 nm²) that is 27.5 Å high.", "dft": "Plane-wave PAW DFT, with a cutoff of 540 eV (around which the plane waves fade out), a 3×3 mesh of k-points centred on Γ, Gaussian smearing of 0.2 eV and a dipole correction. Each gas is one molecule in a box, at the same cutoff. Structures were converged on r²SCAN+rVV10's own forces, to 0.03 eV/Å unless a doubt says otherwise, by our optimiser, in which a learned potential only chooses the next point. Each energy is then a single point with a search for lower electronic states, magnetic ones included. The values in optB88-vdW, rev-vdW-DF2 and RPBE are such single points on r²SCAN+rVV10's structures, and not those methods' own minima or saddles. RPBE has no dispersion term, so can put a state that dispersion binds, as it does a large adsorbed molecule, far too high.", "search_for_poses": "Poses of the whole molecule were proposed by the learned potential PET-MAD-S 1.6.0 and another learned potential, from 240 starts and by brief heating. DFT relaxed 6 of the lowest. The bound state is the lowest that stayed whole, of those and of the reactions' own starts, and a lower one may exist.", "search_for_reactions": "The sorts of reaction were chosen by rule, from the molecule's groups and the face's sites. Each was searched with the potential PET-MAD (PET-MAD-S 1.6, learned from r²SCAN without spin), with D3(BJ) added, from many docked starts at a few sites of each kind and from the lowest poses, by climbing from half-made bonds and by driving them. DFT followed the likeliest paths of the likeliest sorts, going by their tops and by how firmly their products are held. A product is its own path's, and a lower one may lie at another site. No barrier was searched for between the gas, the bound state and a path's own start. A lower path, or another reaction altogether, may exist.", "warnings": "The optimiser's points go through the program's interface for dynamics, which can warn of a trajectory's energy whenever the search jumps to an unrelated structure. A real change of electronic state at a given structure shows against its single point, and is then listed as a doubt.", "states": "All of these are r²SCAN+rVV10's, unless a key names another method. An atom's number is its place in the cell, and a bonded neighbour is any atom within about 1.3 times the sum of the covalent radii, which at a saddle can be a mere contact. Energies count from the surface before the step, with any arriving gas far away. An imaginary wavenumber is from DFT's curvature along a direction that the optimiser's model gave, so its size is a lower limit. Where a molecule has no bound empty level, its LUMO is a state of its box. A d band's centre is taken from 10 eV below the Fermi level to 5 eV above. The dipole is the whole cell's, and is positive where its positive end is on top. Positions are those of the molecule and the atoms that hold it, with the vacuum along +z."}, "known_errors": ["This method's transition states missed our check against measurements: r²SCAN+rVV10 put 18 of 19, mostly of small molecules on silicon and metals, lower against the gas than experiments do, and was off by 0.38 eV on average (76% of their mean size, or 3.7 decades in a rate at 250 °C), and rev-vdW-DF2 by 0.30 eV (59%). A second check judged r²SCAN+rVV10's mean errors by pass marks that we fixed beforehand. Its measurements are mostly of small molecules, and its desorptions mostly of weakly bound ones, near 200 K. The 55 free-energy barriers to desorption from metals were 22% off, mostly too high, which passes, but is no better than guessing one value for all (rev-vdW-DF2 was 30% off, mostly too low, and misses). Without Au and Ag r²SCAN+rVV10's error is 32%, which would miss. The 31 on bare oxides and graphite were 18% off, which passes (rev-vdW-DF2 was 29% off, and misses). The 20 prefactors of desorption were 1.5 decades off, mostly too high, which only just passes, but is no better than guessing one value for all. The 16 free-energy barriers to a first reaction on metals were 26% off, mostly too low, which misses (rev-vdW-DF2 was 26% off, mostly too low, and misses). The 14 free-energy barriers to a layer's decomposition on metals were 51% off, mostly too high, which misses, and is no better than guessing one value for all (rev-vdW-DF2 was 50% off, and misses). The worst was four times too high, in a perfect layer that left its fragments no free site, and 3 more layers gave no value. The 10 chances that a precursor reacts at a collision were 4.2 decades off, too high in 8, which misses, and is no better than guessing one value for all (rev-vdW-DF2 was 4.0 decades off, too high in 8, and misses). About half of those references are our estimates from the dose that saturates a face, whereas the calculation is for its best site. The 12 chances that H₂ or CH₄ reacts at a collision with a metal were 1.6 decades off, too high in 12, which passes (rev-vdW-DF2 was 1.0 decades off, too high in 10, and passes). The 43 full layers' densities were 27% off, which misses. On metals the outcome was right for 42 of 43 molecules that react on heating, and 18 of 27 that leave whole, which misses. Another 5 of its slowest cases hadn't ended. No rate was checked for a precursor of Mo, Ru or Hf, on a native oxide, or for any precursor on a layer.", "In r²SCAN+rVV10, 39 bound states moved by 0.02 eV on average (1% of the binding), and by 0.2 eV at most. The tops of 34 fastest reactions moved by 0.11 eV (11% of the barrier): four were lower by 0.1 to 0.5 eV, and three were higher, the worst by 0.8 and 1.2 eV. Once a slower reaction's top fell by 0.5 eV, which made it the fastest. Both searches share their potentials and their rules for sites, so they can miss the same path.", "Outside the rates, energies are electronic ones, extrapolated to no smearing, with no zero-point, thermal or entropy terms and no spin–orbit coupling. They hold for this slab and coverage, and the slab's size wasn't varied for this case.", "The face is one ideal slab, without steps, defects or impurities other than any that its description names, and it carries one such molecule in each cell.", "These are calculated steps on ideal slabs, and no forecast of whether or where a film grows, even where the methods agree. A rule that we built on such steps called 22 of 50 published cases of selective deposition rightly (44%), where always saying “no selectivity” gets 25."], "binding": {"value": {"quantity": "adsorption energy, which is negative where it binds. With its sign turned it's the barrier to desorption, if none lies in the way of adsorption", "eV": {"r²SCAN+rVV10": -2.18, "optB88-vdW": -1.86, "rev-vdW-DF2": -1.68, "RPBE": 0.4}, "agreement": "The slab's 3 methods with dispersion agree on the sign, and span 0.50 eV, or 23% of r²SCAN+rVV10's value. RPBE, without dispersion, has the opposite sign to r²SCAN+rVV10."}, "relaxed_poses_above_the_lowest_in_r²SCAN+rVV10_eV": "0.00, 0.00, 0.00, 0.00, 0.26, 0.31. These are the relaxations' own energies, before any search for a lower magnetic state.", "held_by": "1 bond between its O and the face's Ti, 3 bonds between its C and the face's Ti and 1 hydrogen bond between its H and the face's N", "shortest_distances_Å": {"its O to the face's Ti": 2.12, "its C to the face's Ti": 2.33, "its H to the face's N": 1.84}, "its_most_stretched_bond": "C–C, by 7%", "states": {"the surface alone": {"bonded_neighbours_Å": {"Ti89": "N76 2.00, N98 2.12, N102 2.12, N101 2.12, N97 2.12", "Ti90": "N77 2.00, N99 2.12, N100 2.12, N98 2.12, N103 2.12"}, "bader_charges_e": {"Ti89": 1.84, "Ti90": 1.84}, "work_function_eV": 2.79, "d_band_centres_from_the_fermi_level_eV": {"Ti89": 0.6, "Ti90": 0.6}, "dipole_e_Å": -0.14}, "the free molecule": {"bonded_neighbours_Å": {"O105": "P106 1.47", "P106": "O105 1.47, O107 1.59, O108 1.61, C109 1.78", "C112": "H119 1.08, C113 1.39, C111 1.39"}, "bader_charges_e": {"O105": -1.53, "P106": 3.65, "C112": -0.01}, "homo_lumo_gap_eV": {"r²SCAN+rVV10": 5.07}}, "the bound molecule": {"bonded_neighbours_Å": {"Ti89": "N101 2.08, N102 2.11, N76 2.14, N97 2.15, N98 2.16, O105 2.12", "Ti90": "N100 2.08, N99 2.13, N103 2.13, N98 2.15, N77 2.17, C112 2.33", "O105": "P106 1.52, Ti89 2.12", "P106": "O105 1.52, O107 1.59, O108 1.59, C109 1.74", "C112": "H119 1.09, C113 1.45, C111 1.48, Ti90 2.33"}, "bader_charges_e": {"Ti89": 1.98, "Ti90": 1.9, "O105": -1.54, "P106": 3.62, "C112": -0.23, "sum over the atoms from the gas": -1.15}, "work_function_eV": 3.25, "dipole_e_Å": -0.46}}, "vibrations": {"method": "r²SCAN+rVV10, harmonic, with imaginary wavenumbers written as negative", "moving_atoms": "C6H7NO3P", "zero_point_energy_less_the_reactants_eV": -0.05, "wavenumbers_per_cm": [3769, 3157, 3145, 3132, 3123, 3121, 3045, 1579, 1501, 1419, 1374, 1327, 1228, 1198, 1194, 1119, 1094, 1070, 1019, 1009, 965, 941, 930, 927, 906, 860, 767, 747, 720, 716, 677, 615, 611, 521, 501, 480, 473, 469, 461, 427, 394, 366, 325, 309, 265, 245, 219, 185, 181, 158, 137, 101, 88, 69]}, "positions_Å": "N76 6.62 9.94 10.28; N77 5.80 3.31 10.26; Ti88 4.98 7.41 12.34; Ti89 6.64 9.90 12.41; Ti90 5.79 3.35 12.43; Ti91 7.47 5.79 12.31; N97 4.53 9.53 12.39; N98 6.21 12.02 12.39; N99 3.72 2.89 12.38; N100 5.39 5.39 12.22; N101 7.07 7.87 12.28; N102 8.71 10.35 12.39; N103 7.89 3.71 12.36; O105 6.58 9.56 14.51; P106 5.56 8.68 15.21; O107 4.11 9.34 15.12; O108 5.87 8.67 16.77; C109 5.47 7.03 14.63; C110 4.30 6.18 14.91; C111 4.37 4.82 14.88; C112 5.62 4.08 14.64; C113 6.80 4.92 14.80; C114 6.76 6.29 14.74; H115 4.04 9.60 14.17; H116 6.14 9.54 17.09; H117 3.37 6.66 15.16; H118 3.48 4.25 15.17; H119 5.69 3.12 15.15; H120 7.75 4.45 15.01; H121 7.66 6.84 14.97"}, "reactions": [{"sort": "scission of its O–H bond at the face's N", "equation": "PhPO₃H₂ → C₆H₆O₃P* + H*, by O–H scission, with the H going to the face's N", "reacting_bonds": {"where_the_path's_search_began": "with the molecule's H brought to an N atom bonded to five Ti, and its O to a Ti atom bonded to five N", "bonds_to_form": ["H115–N97"], "bonds_to_break": ["O107–H115"], "pairs_that_the_search_drew_together": ["O105–Ti88"]}, "outcome": "No barrier was found along this path. DFT followed it downhill to the reacted state. It starts 0.56 eV below the reactants apart, with the gas's nearest atom 2.9 Å from one of the surface's.", "values": [{"quantity": "reaction energy with all the products on the surface, from the reactants apart", "eV": {"r²SCAN+rVV10": -3.08, "optB88-vdW": -2.84, "rev-vdW-DF2": -2.61, "RPBE": -0.71}, "agreement": "The slab's 3 methods with dispersion agree on the sign, and span 0.47 eV, or 15% of r²SCAN+rVV10's value. RPBE, without dispersion, has the same sign as r²SCAN+rVV10."}], "states": [{"state": "the path's start", "is": "no minimum, but the point from which DFT's free relaxation began, as the potential's search placed it", "energy_eV": -0.56, "lengths_Å": {"H115–N97": 2.94, "O107–H115": 0.97, "O105–Ti88": 3.42}}, {"state": "the path's end", "is": "a minimum", "energy_eV": -3.08, "lengths_Å": {"H115–N97": 1.02, "O107–H115": 2.26, "O105–Ti88": 2.14}, "bonded_neighbours_Å": {"Ti88": "N100 2.01, N75 2.10, N96 2.13, N101 2.13, N97 2.27, O105 2.14", "N97": "H115 1.02, Ti89 2.19, Ti85 2.19, Ti63 2.24, Ti88 2.27, Ti84 2.28", "O105": "P106 1.51, Ti88 2.14", "O107": "P106 1.51, Ti84 2.13", "H115": "N97 1.02"}, "bader_charges_e": {"Ti88": 1.94, "N97": -1.68, "O105": -1.55, "O107": -1.54, "H115": 0.38, "sum over the atoms from the gas": -0.48}, "work_function_eV": 2.69, "dipole_e_Å": -0.09, "other_bonds_since_the_reactants": "Ti84–O107 formed"}], "positions_Å": {"the path's end": "Ti63 4.55 9.51 10.22; N75 4.97 7.46 10.27; Ti84 2.36 9.10 12.36; Ti85 4.13 11.70 12.22; Ti88 4.99 7.34 12.36; Ti89 6.73 9.95 12.22; N96 2.89 7.03 12.31; N97 4.59 9.57 12.46; N100 5.40 5.37 12.40; N101 7.05 7.87 12.38; O105 4.75 7.50 14.48; P106 3.40 7.81 15.07; O107 2.60 8.94 14.47; O108 3.62 8.22 16.61; C109 2.40 6.31 15.15; C110 1.00 6.40 15.21; C111 0.24 5.24 15.36; C112 0.85 4.00 15.44; C113 2.24 3.90 15.35; C114 3.01 5.06 15.20; H115 4.55 9.53 13.48; H116 4.39 7.78 16.98; H117 0.53 7.38 15.18; H118 -0.84 5.32 15.42; H119 0.26 3.10 15.57; H120 2.72 2.94 15.40; H121 4.10 4.99 15.15"}}], "other_sorts_that_were_searched": [{"sort": "scission of its O–H bond on the face's metal atoms", "equation": "PhPO₃H₂ → C₆H₆O₃P* + H*, by O–H scission, on the face's metal atoms", "outcome": "It reacted in another way first. Nor did the potential find a product that holds together."}, {"sort": "scission of one of its C–H bonds on the face's metal atoms", "equation": "PhPO₃H₂ → C₆H₆O₃P* + H*, by C–H scission, on the face's metal atoms", "outcome": "The potential ranked it behind those above, so DFT didn't follow it."}, {"sort": "scission of one of its C–H bonds at the face's N", "equation": "PhPO₃H₂ → C₆H₆O₃P* + H*, by C–H scission, with the H going to the face's N", "outcome": "The potential ranked it behind those above, so DFT didn't follow it."}], "rates": {"about": "Rates are by transition-state theory, from each named method's energies on r²SCAN+rVV10's structures, with a value for each temperature. The spread is the range of the methods' logarithms. rev-vdW-DF2 and optB88-vdW are close kin, so their agreement shows little. Gases are ideal, with their translation, rigid rotation, symmetry number and spin. Calculated vibrations are r²SCAN+rVV10's harmonic ones, of the whole molecule and of the surface's light atoms that it engages. A small imaginary one counts as real, and any under 50 cm⁻¹ is raised to that. Every site is taken to cover 0.2 nm², to match the calculated one, to ignore its neighbours and to trap each molecule that strikes it while it's empty. Desorption follows from that by detailed balance. “At once” marks a constant over kT/h, about 10¹³ s⁻¹, where this theory fails and no spread is given. A reaction's rate is how fast an unreacted site is converted for good, if that were its only reaction. A product can fall back until its by-product leaves, or until a further step uses it up, which is assumed to take a second. Only the time that a site spends unreacted is counted, so a rate can exceed that step's. A reaction with no barrier, whose product lies below the bound molecule, is taken straight from the gas, with no wait as that molecule, so its rate is an upper limit. The rate includes the wait for a molecule, so it can't exceed the collisions, and methods that all reach that limit may still differ on the barrier. Tunnelling, other conformers and a weakly bound molecule's free gliding are left out, so the spread isn't the whole error. These are single steps on an ideal face, and not rates of growth.", "celsius": [150, 250, 350, 450], "gas_pressure_Pa": 10, "log10_collisions_with_a_site_per_second": [4.3, 4.3, 4.2, 4.2], "the_whole_molecule": {"vibrations": "calculated", "entropy_of_adsorption_J_per_mol_K_at_250_C_and_1_bar": -235, "desorption": {"log10_prefactor_per_second_at_250_C": 20.3, "arrhenius_activation_energy_eV_at_250_C": {"r²SCAN+rVV10": 2.18, "rev-vdW-DF2": 1.68, "optB88-vdW": 1.86}, "log10_rate_constant_per_second": {"r²SCAN+rVV10": [-5.7, -0.7, 2.6, 5.0], "rev-vdW-DF2": [0.3, 4.2, 6.7, 8.6], "optB88-vdW": [-1.9, 2.4, 5.3, 7.3], "spread": [6.0, 4.9, 4.1, 3.6]}}, "log10_share_of_sites_taken_if_it_did_not_react": {"r²SCAN+rVV10": [0.0, 0.0, 0.0, -0.9], "rev-vdW-DF2": [0.0, -0.3, -2.5, -4.4], "optB88-vdW": [0.0, 0.0, -1.1, -3.1], "spread": [0.0, 0.3, 2.5, 3.5]}}, "reactions": [{"equation": "PhPO₃H₂ → C₆H₆O₃P* + H*, by O–H scission, with the H going to the face's N", "note": "No barrier was found on the path to its product, so its rate is an upper limit.", "vibrations": "calculated", "log10_chance_that_a_colliding_molecule_reacts_before_it_leaves": {"r²SCAN+rVV10": [0.0, 0.0, 0.0, 0.0], "rev-vdW-DF2": [0.0, 0.0, 0.0, -1.5], "optB88-vdW": [0.0, 0.0, 0.0, -0.2], "spread": [0.0, 0.0, 0.0, 1.5]}, "log10_rate_per_site_per_second": {"r²SCAN+rVV10": [4.3, 4.3, 4.2, 4.2], "rev-vdW-DF2": [4.3, 4.3, 4.2, 2.7], "optB88-vdW": [4.3, 4.3, 4.2, 3.9], "spread": [0.0, 0.0, 0.0, 1.5]}}]}, "run_times": ["placing of the adsorbate's starts, by geometry alone: 4 s on 4 vCPUs (AMD EPYC).", "relaxations with a learned potential, and not DFT, 2 runs (121 atoms): 3 to 70 s each on one shared H100.", "anneals by molecular dynamics, and relaxations with a learned potential, and not DFT, 2 runs (121 atoms): 35 to 61 s each on one shared H100.", "search for poses with the learned potential PET-MAD-S 1.6.0 and D3 (121 atoms): 1,386 s on 16 vCPUs (AMD EPYC).", "r²SCAN+rVV10 relaxation, with the learned potential PET-MAD choosing the steps, 7 runs (104 to 121 atoms): 157 to 1,853 s each on 16 vCPUs (AMD EPYC, Intel Xeon).", "r²SCAN+rVV10 single point, with a search for lower electronic states, 4 runs (104 to 121 atoms): 621 to 3,000 s each on 16 vCPUs (AMD EPYC, Intel Xeon).", "r²SCAN+rVV10 relaxation of a molecule in the DFT code, with the learned potential PET-MAD choosing the steps (17 atoms): 29 s on 8 vCPUs (AMD EPYC).", "r²SCAN+rVV10 single point of a molecule in the DFT code, with a search for lower electronic states (17 atoms): 55 s on 8 vCPUs (AMD EPYC).", "search for the step's paths with the learned potential PET-MAD and D3(BJ), 4 runs (121 atoms): 1,710 to 3,405 s each on 16 vCPUs (AMD EPYC, Intel Xeon).", "r²SCAN+rVV10 search for saddles and their ends in the DFT code, with the learned potential PET-MAD choosing the steps, 2 runs (121 atoms): 2,584 to 3,080 s each on 32 vCPUs (AMD EPYC).", "rev-vdW-DF2 single point of a molecule in the DFT code, with a search for lower electronic states (17 atoms): 54 s on 8 vCPUs (AMD EPYC).", "optB88-vdW single point of a molecule in the DFT code, with a search for lower electronic states (17 atoms): 43 s on 8 vCPUs (AMD EPYC).", "RPBE single point of a molecule in the DFT code, with a search for lower electronic states (17 atoms): 34 s on 8 vCPUs (AMD EPYC).", "rev-vdW-DF2 single point, with a search for lower electronic states, 3 runs (104 to 121 atoms): 332 to 1,398 s each on 16 vCPUs (AMD EPYC, Intel Xeon).", "optB88-vdW single point, with a search for lower electronic states, 3 runs (104 to 121 atoms): 354 to 868 s each on 16 vCPUs (AMD EPYC, Intel Xeon).", "RPBE single point, with a search for lower electronic states, 3 runs (104 to 121 atoms): 362 to 507 s each on 16 vCPUs (AMD EPYC).", "search for the lowest product with the learned potential PET-MAD and D3(BJ) (121 atoms): 304 s on 16 vCPUs (AMD EPYC).", "r²SCAN+rVV10 force constants by finite differences in the DFT code, 5 runs (104 to 121 atoms): 403 to 8,801 s each on 16 vCPUs (AMD EPYC, Intel Xeon).", "r²SCAN+rVV10 force constants by finite differences in the DFT code (17 atoms): 1,446 s on 8 vCPUs (Intel Xeon)."]}